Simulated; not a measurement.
{"formula": "Na2PbUSe4", "space_group": "P2/m", "property": "band gap", "method": {"name": "HSE06, without phonons or spin–orbit coupling", "program": "dft", "known_error": "We have no test on such magnets, and in our tests on four magnetic dioxides of actinides HSE06 missed the measured gap by 0.3 eV on average."}, "notes": ["Whether the gap is direct is judged in the zone of the magnetic cell, which is twice as large as the crystal's primitive cell and folds its bands.", "Spin–orbit coupling, which is left out, splits a partly filled f shell, and may change this gap markedly.", "The remaining notes are on the crystal's structure and ground state.", "A partly filled 5f shell has several states in r²SCAN, and a calculation can end in one that is up to 0.1 eV per atom above the lowest, with another gap and another ranking of the magnetic orders.", "The ground state's moments on uranium are the spins alone, without the orbital moments that spin–orbit coupling brings. The real moments on uranium, and their order, may be quite different, or they may vanish.", "r²SCAN puts the filled 5f levels of uranium too high and the empty ones too low, so the real gap may be much wider than r²SCAN's.", "r²SCAN+rVV10 can choose the wrong magnetic order, or give one to a crystal that really has none."], "caution": "The crystal's structure or ground state is in some doubt; see the notes after the results.", "values": {"band_gap_eV": 1.94, "gap_type": "indirect", "least_direct_gap_eV": 2.0, "band_gap_with_spin_orbit_eV": null}, "structure": {"cell": {"a": 7.207, "b": 4.244, "c": 7.431, "beta": 109.41}, "sites": [["Na", "1a", 0, 0, 0], ["Na", "1f", 0, 0.5, 0.5], ["Pb", "1e", 0.5, 0.5, 0], ["U", "1g", 0.5, 0, 0.5], ["Se", "2m", 0.2612, 0, 0.7295], ["Se", "2n", 0.264, 0.5, 0.2688]], "relaxed_in": "r²SCAN+rVV10", "starting_structure": "a calculated one from the Alexandria database"}, "ground_state": {"method": "r²SCAN+rVV10", "program": "dft", "energy_above_hull_meV_per_atom": 15, "band_gap_eV": 0.69, "band_gap_with_spin_orbit_eV": 0.6, "magnetic_order": "antiferromagnetic", "kind_of_order_is_decided_in_this_method": false}, "notes_on_the_results": {"notes": ["HSE06 with spin–orbit coupling isn't set up here for magnets. The change that the coupling makes in r²SCAN+rVV10 would leave a gap of 1.85 eV, but what it does to this partly filled shell there needn't hold in HSE06.", "The remaining notes are on the crystal's structure and ground state.", "The magnetic order is undecided, since the lowest states are too close to rank with confidence.", "The gap depends on the order: in r²SCAN+rVV10 and on the same k-points, another state, with a net moment of 2.0 μB per formula unit, has a gap that is 0.08 eV narrower."]}, "run_times": {"this_property": ["HSE06 single point with band energies, 2 runs (16 atoms, 20 k-points, bands at 9 k-points, spin-polarised): 22 to 67 min each on 16 vCPUs.", "PBEsol+U single point, 3 runs (16 atoms, 6 k-points, spin-polarised): 24 s to 2.2 min each on 4 vCPUs (Intel Xeon), summing to 3.7 min.", "PBEsol+U search for the lowest filling of the orbitals (16 atoms, 6 k-points, spin-polarised, light settings): 9.1 min on 4 vCPUs (Intel Xeon).", "Together these used 25 vCPU-hours."]}}